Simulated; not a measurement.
{"formula": "La2MgPt4Sn3", "space_group": "P-4m2", "property": "relaxed structure and formation energy", "method": {"name": "r²SCAN", "program": "our DFT code", "known_error": "On alloys and other crystals with few anions or none in our tests, it missed measured formation enthalpies by 0.05 eV per atom and volumes by 1.5% on average. Its competing phases and elements may have used any of our builds. Put on one zero, their energies agreed within 0.13 meV per atom in nine of ten, but about one magnetic run in fifty ended in another state."}, "notes": ["A learned potential took the relaxation's first steps, and DFT finished it. No distortion of lower symmetry was looked for, except any that an order of spins or orbitals brings, so the crystal may be unstable against one.", "The values with spin–orbit coupling rest on a further run, with no atom moved. All the others leave it out. In our tests on six compounds, our DFT code and VASP differed by 0.01 eV per atom on average in the coupling's effect on the formation energy.", "The hull is built from a list of measured and predicted phases of these elements, in the same method. Most of those were relaxed by a learned potential and then loosely by DFT, which in a few left the potential's cell as it was.", "In our tests the cohesive energies of 22 transition metals missed by 0.4 eV per atom on average, and a compound carries its elements' errors in proportion.", "The states at the Fermi level are averaged over about 0.1 eV.", "A label such as Pt1 counts that element's sites, in the structure's order.", "The formation energy is relative to double hcp La, hcp Mg, fcc Pt and grey Sn.", "Our list of phases has no other structure of this formula, so none was compared.", "r²SCAN puts grey tin, the reference for Sn, about 0.1 eV per atom too far below white tin, the metal (against the real difference in Mehl et al., arXiv:2010.07168). So a metal's formation energy can be about 0.1 eV too high for each Sn atom, as our fit to measured intermetallics also finds, with a wide scatter. That changes its energy above the hull only where elemental Sn is a competing phase."], "values": {"formation_energy_eV_per_atom": -0.981, "energy_above_hull_meV_per_atom": 44, "cohesive_energy_eV_per_atom": 5.19, "band_gap_eV": 0.0, "states_at_fermi_level_per_eV_per_atom": 0.48, "unenhanced_sommerfeld_coefficient_mJ_per_K2_per_mol_of_atoms": 1.13, "density_g_per_cm3": 10.65, "volume_Å3_per_atom": 22.43, "magnetic_order": "none", "formation_energy_with_spin_orbit_eV_per_atom": -0.955, "band_gap_with_spin_orbit_eV": 0.0, "states_at_fermi_level_with_spin_orbit_per_eV_per_atom": 0.49, "dimensions_of_bonding": 3, "is_polar": false, "nearest_neighbours_Å": {"Pt–Sn": 2.6, "Mg–Pt": 2.67, "La–Sn": 3.46}, "neighbours": {"La": "6 Sn (4 at 3.46 and 2 at 3.58 Å), 8 Pt (4 at 3.46 and 4 at 3.51 Å) and 2 Mg at 3.58 Å [1 more Sn at 3.98 Å]", "Mg": "4 Pt at 2.67 Å, 4 Sn at 3.24 Å and 4 La at 3.58 Å [distorted cuboctahedron]", "Pt1 and Pt2": "4 Sn at 2.67 Å, 4 Pt at 3.24 Å and 4 La at 3.46 Å", "Pt3": "3 Sn (1 at 2.60 and 2 at 2.67 Å), 2 Mg at 2.67 Å and 4 La at 3.51 Å", "Sn1": "4 Pt at 2.67 Å, 4 Mg at 3.24 Å and 4 La at 3.58 Å [distorted cuboctahedron]", "Sn2": "5 Pt (1 at 2.60 and 4 at 2.67 Å) and 4 La at 3.46 Å [1 more La at 3.98 Å]"}, "lowest_mixture_of_other_formulas": [{"formula": "LaPt2Sn2", "space_group": "P2_1/c", "share_of_atoms": 0.5, "formation_energy_eV_per_atom": -0.991, "structure_is_by_analogy": true}, {"formula": "LaPtSn", "space_group": "P-62m", "share_of_atoms": 0.3, "formation_energy_eV_per_atom": -1.159, "structure_is_from": "the Materials Project"}, {"formula": "MgPt", "space_group": "P4/mmm", "share_of_atoms": 0.2, "formation_energy_eV_per_atom": -0.912, "structure_is_by_analogy": true}], "energy_above_that_mixture_meV_per_atom": 44}, "structure": {"cell": {"a": 4.576, "c": 10.713}, "sites": [["La", "2g", 0, 0.5, 0.2571], ["Mg", "1a", 0, 0, 0], ["Pt", "1c", 0.5, 0.5, 0.5], ["Pt", "1d", 0, 0, 0.5], ["Pt", "2g", 0, 0.5, 0.8708], ["Sn", "1b", 0.5, 0.5, 0], ["Sn", "2g", 0, 0.5, 0.6282]], "relaxed_in": "r²SCAN", "before_relaxation": {"source": "a calculated one from the Alexandria database", "space_group": "P-4m2", "cell": {"a": 4.608, "c": 10.731}, "sites": [["La", "2g", 0, 0.5, 0.2582], ["Mg", "1a", 0, 0, 0], ["Pt", "1c", 0.5, 0.5, 0.5], ["Pt", "1d", 0, 0, 0.5], ["Pt", "2g", 0, 0.5, 0.8712], ["Sn", "1b", 0.5, 0.5, 0], ["Sn", "2g", 0, 0.5, 0.6285]]}}, "notes_on_the_results": {"notes": ["No lower state came from starting with parallel or opposed spins."]}, "run_times": {"relaxation_and_ground_state": ["The learned potential PET-MAD, first guess at the structure, which DFT may not use (10 atoms): 15 s on 4 vCPUs (AMD EPYC).", "Our DFT code, r²SCAN single point, 9 runs: from 13 s (10 atoms, 144 k-points, light settings) to 58 s (20 atoms, 72 k-points, spin-polarised, light settings) on 4 vCPUs, summing to 4.5 min.", "Our DFT code, r²SCAN single point, 2 runs (20 atoms, 72 k-points, spin-polarised, light settings): 25 to 42 s each on 16 vCPUs (AMD EPYC).", "Our DFT code, r²SCAN relaxation (10 atoms, 192 k-points, 5 steps): 12 s on 16 vCPUs (AMD EPYC).", "Our DFT code, r²SCAN single point with band energies (10 atoms, 196 k-points, bands at 121 k-points): 15 s on 16 vCPUs (AMD EPYC).", "Our DFT code, r²SCAN single point with density of states (10 atoms, 147 k-points, 1,176-point k-mesh for the density of states): 12 s on 16 vCPUs (AMD EPYC).", "Our DFT code, r²SCAN+SOC single point with density of states (10 atoms, 147 k-points, 1,176-point k-mesh for the density of states): 39 s on 16 vCPUs (AMD EPYC).", "Together these used 58 vCPU-minutes."]}}